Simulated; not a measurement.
{"formula": "Mg4PdAgAu2", "space_group": "R-3m", "property": "relaxed structure and formation energy", "method": {"name": "r²SCAN", "program": "dft", "known_error": "On alloys and other crystals with few anions or none in our tests, it missed measured formation enthalpies by 0.05 eV per atom and volumes by 1.5% on average. Its competing phases and elements may have used any of our builds. Put on one zero, their energies agreed within 0.13 meV per atom in nine of ten, but about one magnetic run in fifty ended in another state."}, "notes": ["A learned potential took the relaxation's first steps, and DFT finished it. No distortion of lower symmetry was looked for, except any that an order of spins or orbitals brings, so the crystal may be unstable against one.", "The values with spin–orbit coupling rest on a further run, with no atom moved. All the others leave it out.", "The hull is built from a list of measured and predicted phases of these elements, in the same method. Most of those were relaxed by a learned potential and then loosely by DFT, which in a few left the potential's cell as it was.", "In our tests the cohesive energies of 22 transition metals missed by 0.4 eV per atom on average, and a compound carries its elements' errors in proportion.", "The states at the Fermi level are averaged over about 0.1 eV.", "A label such as Mg1 counts that element's sites, in the structure's order.", "The formation energy is relative to hcp Mg, fcc Pd (ferromagnetic in r²SCAN, unlike the real metal; the moments lower that metal by about 10 meV per Pd atom), fcc Ag and fcc Au.", "Our list of phases has no other structure of this formula, so none was compared."], "values": {"formation_energy_eV_per_atom": -0.553, "energy_above_hull_meV_per_atom": 0, "cohesive_energy_eV_per_atom": 3.14, "band_gap_eV": 0.0, "states_at_fermi_level_per_eV_per_atom": 0.24, "unenhanced_sommerfeld_coefficient_mJ_per_K2_per_mol_of_atoms": 0.56, "density_g_per_cm3": 8.56, "volume_Å3_per_atom": 17.1, "magnetic_order": "none", "formation_energy_with_spin_orbit_eV_per_atom": -0.561, "band_gap_with_spin_orbit_eV": 0.0, "states_at_fermi_level_with_spin_orbit_per_eV_per_atom": 0.24, "dimensions_of_bonding": 3, "is_polar": false, "nearest_neighbours_Å": {"Mg–Pd": 2.76, "Mg–Au": 2.77, "Mg–Ag": 2.83}, "neighbours": {"Mg1": "1 Pd at 2.76 Å, 4 Au (3 at 2.79 and 1 at 2.86 Å), 3 Ag at 2.83 Å and 6 Mg (3 at 3.24 and 3 at 3.32 Å)", "Mg2": "4 Au (1 at 2.77 and 3 at 2.83 Å), 3 Pd at 2.79 Å, 1 Ag at 2.87 Å and 6 Mg (3 at 3.18 and 3 at 3.24 Å)", "Pd": "8 Mg (2 at 2.76 and 6 at 2.79 Å) and 6 Au at 3.25 Å", "Ag": "8 Mg (6 at 2.83 and 2 at 2.87 Å) and 6 Au at 3.24 Å", "Au": "8 Mg at 2.77 to 2.86 Å, 3 Ag at 3.24 Å and 3 Pd at 3.25 Å"}, "lowest_mixture_of_other_formulas": [{"formula": "Mg2AgAu", "space_group": "Fm-3m", "share_of_atoms": 0.5, "formation_energy_eV_per_atom": -0.433, "structure_is_from": "the Materials Project"}, {"formula": "Mg2PdAu", "space_group": "Fm-3m", "share_of_atoms": 0.5, "formation_energy_eV_per_atom": -0.668, "structure_is_from": "the Materials Project"}], "energy_above_that_mixture_meV_per_atom": -3}, "structure": {"cell": {"a": 4.586, "c": 22.533}, "sites": [["Mg", "6c", 0, 0, 0.1223], ["Mg", "6c", 0, 0, 0.3725], ["Pd", "3a", 0, 0, 0], ["Ag", "3b", 0, 0, 0.5], ["Au", "6c", 0, 0, 0.2494]], "relaxed_in": "r²SCAN", "before_relaxation": {"source": "a calculated one from the Alexandria database", "space_group": "R-3m", "cell": {"a": 4.639, "c": 22.618}, "sites": [["Mg", "6c", 0, 0, 0.1224], ["Mg", "6c", 0, 0, 0.3723], ["Pd", "3a", 0, 0, 0], ["Ag", "3b", 0, 0, 0.5], ["Au", "6c", 0, 0, 0.2492]]}}, "notes_on_the_results": {"notes": ["No lower state came from starting with parallel spins."]}, "run_times": {"relaxation_and_ground_state": ["The learned potential PET-MAD, first guess at the structure, which DFT may not use (8 atoms): 15 s on 4 vCPUs (AMD EPYC).", "r²SCAN single point, 5 runs (8 atoms): from 8 s (64 k-points, spin-polarised) to 18 s (864 k-points) on 4 vCPUs (AMD EPYC), summing to 57 s.", "r²SCAN relaxation (8 atoms, 256 k-points, 4 steps): 12 s on 4 vCPUs (AMD EPYC).", "r²SCAN single point with band energies (8 atoms, 392 k-points, bands at 154 k-points): 15 s on 4 vCPUs (AMD EPYC).", "r²SCAN single point with density of states (8 atoms, 196 k-points, 1,568-point k-mesh for the density of states): 17 s on 4 vCPUs (AMD EPYC).", "r²SCAN+SOC single point with density of states (8 atoms, 196 k-points, 1,568-point k-mesh for the density of states): 20 s on 16 vCPUs (AMD EPYC).", "Together these used 13 vCPU-minutes."]}}